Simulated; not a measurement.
{"formula": "K2SeBr6", "space_group": "P4/mnc", "property": "point defect", "of": {"defect": "Br vacancy", "site": ["Br", "8h", 0.2053, 0.2957, 0]}, "method": {"name": "DD-RSH-CAM supercell at one k-point, with the atoms held where r²SCAN+rVV10 left them after a search in PBEsol, and corrected for its size", "program": "VASP 6.6.1, with our DFT code for the band gap and the permittivities, our DFT code for the step to the valence-band top, and pydefect 0.10.1 for the correction", "known_error": "Seven anion vacancies' levels were 0.2 eV from measured ones on average. Any check of this hybrid's levels against measurement, here or in the notes, used r²SCAN's step from the supercell's highest filled level to the valence-band top. None was repeated with the hybrid's own step, which is used here. That step is calculated in our DFT code, and is taken to be the same in VASP."}, "notes": ["The remaining notes are on the crystal's structure and ground state.", "The gap of a halide in r²SCAN+rVV10 is typically 25 to 35% too narrow, by our tests."], "caution": "Some of these results are doubtful; see the notes after them.", "values": {"host_band_gap_eV": 3.21, "stable_charges": [1, 0, -1], "transition_levels": [{"charges": "+1/0", "above_valence_band_eV": 1.69, "below_conduction_band_eV": 1.52}, {"charges": "0/-1", "above_valence_band_eV": 2.14, "below_conduction_band_eV": 1.07}]}, "structure": {"cell": {"a": 7.163, "c": 10.763}, "sites": [["K", "4d", 0, 0.5, 0.25], ["Se", "2a", 0, 0, 0], ["Br", "4e", 0, 0, 0.2403], ["Br", "8h", 0.2053, 0.2957, 0]], "relaxed_in": "r²SCAN+rVV10", "starting_structure": "a calculated one from the Materials Cloud three-dimensional crystals database, as copied in the data set Massive Atomic Diversity"}, "ground_state": {"method": "r²SCAN+rVV10", "program": "our DFT code", "energy_above_hull_meV_per_atom": 0, "magnetic_order": "none"}, "notes_on_the_results": {"notes": ["Charges from +1 to −1 were calculated, in a supercell of 54 atoms whose images lie 10.1 Å apart. There, at one mean-value k-point, away from Γ, VASP relaxed six defect structures with PBEsol, and then, with r²SCAN+rVV10, the best at each charge that the defect held. A relaxation stops, often at its first step in the second functional, once it is predicted to gain under 4 meV more in the first or 8 meV in the second, and that gain is counted. One that runs out of steps may have up to 50 meV left. The size correction (after Kumagai and Oba) uses a static permittivity of 7.9 to 10.6 by axis. Of two sites it is on the one that is lowest at a charge of +1, by 0.23 eV in PBEsol. Its other charges were started only there, and on another site its levels may differ.", "VASP then ran DD-RSH-CAM on three of the defect's structures and on the perfect cell, with the atoms held. Those are the states that were stable in r²SCAN or might become so, and the hybrid hasn't tested any other charge. The valence-band top is the perfect cell's highest level, moved by DD-RSH-CAM's own step from its k-point to the true top, and the gap of 3.2 eV is DD-RSH-CAM's by our DFT code. The step from the perfect cell's highest filled level to the valence-band top is 0.19 eV, by two DD-RSH-CAM runs in our DFT code on r²SCAN+rVV10's structures: the perfect supercell at its one k-point, and the crystal's own cell on a k-mesh. Having only one k-point shifts that level, usually downwards through the exact exchange, and counting the step from it cancels that error. DD-RSH-CAM's share of exact exchange falls from 100% at short range to 22% at long range, which is the inverse of the crystal's electronic permittivity, and is half way between at 0.4 Å.", "As the Fermi level rises through the gap, the defect's charge goes from +1 to 0, then −1. (+1/0) lies 1.69 eV above the valence-band top and 1.52 eV below the conduction-band bottom. (0/−1) lies 2.14 eV above the valence-band top and 1.07 eV below the conduction-band bottom.", "Counting from the valence-band top, the study from r²SCAN+rVV10's energies, in HSE06's gap of 2.5 eV, has (+1/0) at 1.23 eV; (0/−1) at 1.68 eV. That puts (+1/0) 1.25 eV and (0/−1) 0.80 eV below HSE06's conduction-band bottom.", "At a charge of +1, its nearest Se (at first 2.58 Å away) moves about 0.25 Å outwards. At a charge of 0, with one unpaired electron and 96% of the atoms' spin on one Se and one Br, its nearest Se (at first 2.58 Å away) moves about 0.2 Å inwards. At a charge of −1, its nearest Se (at first 2.58 Å away) moves about 0.5 Å inwards.", "Another form of this crystal is 2 meV per atom lower, so this one may be unstable to a distortion that this supercell can't hold."]}, "run_times": {"this_property": ["Our DFT code, r²SCAN DFPT permittivity and Born charges with their ground state (18 atoms, 36 k-points, further k-points of its own for the field's response): 22 s on 16 vCPUs (AMD EPYC).", "Our DFT code, RPA@r²SCAN dielectric matrix at one q-point with its ground state (18 atoms, 2 k-points, 2,304 empty bands, 100 eV screening cutoff): 3.1 min on 16 vCPUs (Intel Xeon).", "Our DFT code, DD-RSH-CAM single point (18 atoms, 32 k-points): 93 s on 32 vCPUs (Intel Xeon).", "Our DFT code, r²SCAN single point, 2 runs (18 atoms): 12 s (36 k-points) and 15 s (72 k-points) on 4 vCPUs (AMD EPYC).", "Our DFT code, r²SCAN single point with band energies (18 atoms, 36 k-points, bands at 30 k-points): 11 s on 16 vCPUs (AMD EPYC).", "Our DFT code, r²SCAN single point with band energies (18 atoms, 36 k-points, bands at 13 k-points): 17 s on 4 vCPUs (AMD EPYC).", "Our DFT code, HSE06 single point (18 atoms, 32 k-points): 50 s on 32 vCPUs (Intel Xeon).", "Our DFT code, r²SCAN single point with band energies (18 atoms, 32 k-points, bands at 4 k-points): 13 s on 4 vCPUs (Intel Xeon).", "Our DFT code, r²SCAN DFPT Γ-point phonons, permittivity and Born charges with their ground state (18 atoms, 36 k-points, further k-points of its own for the field's response): 88 s on 16 vCPUs (Intel Xeon).", "pydefect, finite-size charge corrections, 7 runs: 2 to 3 s each on 4 vCPUs, summing to 15 s.", "Our DFT code, DD-RSH-CAM single point of the perfect supercell for the step to the valence-band top (54 atoms, 1 k-point): 31 s on 16 vCPUs (Intel Xeon).", "Our DFT code, DD-RSH-CAM single point with band edges for the step to the valence-band top (18 atoms, 48 k-points): 41 s on 16 vCPUs (Intel Xeon).", "Its runs, timed or not, include those on the perfect crystal, and the semilocal search for the defect's structures."]}}